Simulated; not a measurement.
{"material": "amorphous Sn₄₁Zn₃₉Ga₂₀ oxide", "nominal_atomic_percent": {"Ga": 7.97, "O": 60.16, "Sn": 16.33, "Zn": 15.54}, "how_its_cells_were_made": "The learned potential PET-MAD-S 1.6 cooled 6 melts of about 100 atoms (starting temperature 3300 to 3800 K) at 72 to 83 K/ps, with its pressure corrected to DFT's, to 45% of their starting temperature, and then to 300 K in a few ps. VASP, in r²SCAN+rVV10 without spin, then relaxed each glass's atoms and volume at 0 K. Springs kept the hot anions from pairing. So fast a quench leaves more disorder than a real glass has, and the composition may really crystallise or unmix.", "cell": "Number 3 of 5. One cell's values scatter about the glass's.", "atoms_in_the_cell": {"Ga": 8, "O": 62, "Sn": 17, "Zn": 16}, "structure": {"method": "A learned potential's quench, last relaxed in r²SCAN+rVV10 by our DFT code.", "cubic_cell_side_angstrom": 10.8, "positions_angstrom": {"Ga": [[0.72, 6.99, 0.86], [2.43, 5.3, 3.48], [1.87, 0.01, 7.43], [5.18, 9.99, 5.65], [2.2, 7.18, 6.09], [9.15, 8.61, 10.09], [0.55, 10.17, 1.2], [9.6, 4.82, 4.75]], "O": [[2.83, 7.09, 7.8], [0.37, 7.31, 5.77], [4.24, 5.84, 3.5], [2.96, 9.96, 8.9], [5.28, 8.53, 4.51], [8.62, 5.27, 6.22], [10.69, 1.74, 2.62], [6.45, 1.09, 8.0], [2.2, 6.56, 10.58], [3.94, 1.68, 9.57], [0.01, 7.68, 9.98], [7.6, 2.88, 6.48], [5.75, 4.08, 7.86], [9.42, 10.44, 7.24], [6.65, 2.64, 2.85], [5.17, 9.98, 10.5], [8.57, 4.39, 9.23], [4.34, 1.29, 1.6], [0.87, 9.15, 7.68], [7.67, 9.34, 9.2], [9.01, 1.87, 8.41], [2.87, 3.06, 6.93], [1.36, 0.28, 5.63], [2.25, 5.49, 5.3], [4.51, 0.5, 4.44], [1.86, 6.91, 2.61], [10.38, 8.16, 1.87], [10.24, 5.58, 1.05], [5.09, 3.56, 4.93], [0.86, 3.37, 10.52], [1.01, 9.98, 2.98], [2.39, 2.09, 4.08], [6.9, 10.79, 5.34], [8.08, 7.66, 0.44], [0.45, 4.74, 8.13], [6.94, 5.36, 4.27], [7.88, 8.4, 5.97], [9.93, 9.32, 4.67], [6.61, 2.91, 10.46], [9.06, 2.73, 0.87], [3.8, 0.47, 6.85], [9.92, 6.38, 3.73], [3.7, 4.81, 9.49], [10.02, 10.25, 10.73], [3.75, 9.69, 2.55], [4.43, 4.13, 1.47], [9.29, 3.87, 3.19], [5.44, 9.29, 7.35], [0.92, 1.21, 8.47], [1.74, 4.03, 2.36], [1.95, 9.09, 0.38], [5.87, 7.11, 9.29], [0.07, 3.52, 5.36], [7.63, 0.17, 2.63], [9.17, 1.23, 4.76], [7.57, 7.99, 3.18], [4.76, 7.4, 1.24], [7.22, 5.37, 1.66], [2.55, 8.36, 4.67], [9.04, 7.45, 8.09], [1.88, 0.85, 0.88], [5.97, 6.46, 6.67]], "Sn": [[8.06, 9.66, 4.11], [3.83, 2.11, 5.5], [6.98, 7.98, 7.86], [4.01, 7.82, 3.07], [9.9, 8.6, 6.65], [4.87, 10.77, 8.64], [8.56, 2.0, 2.75], [1.85, 8.24, 9.25], [3.51, 10.38, 0.72], [7.25, 2.91, 8.63], [10.71, 3.67, 1.56], [6.59, 4.57, 6.08], [0.38, 1.68, 4.59], [8.71, 6.72, 2.08], [0.48, 8.08, 3.74], [8.13, 0.99, 6.6], [5.79, 4.49, 2.9]], "Zn": [[2.74, 2.32, 2.16], [1.94, 1.79, 9.96], [5.73, 0.89, 2.92], [2.59, 10.43, 4.06], [4.91, 2.62, 0.3], [7.88, 4.25, 0.28], [10.31, 3.21, 9.02], [4.07, 5.8, 0.38], [1.41, 4.24, 6.54], [9.48, 5.59, 7.95], [1.75, 4.96, 9.55], [6.68, 7.2, 4.86], [6.2, 8.17, 0.09], [4.05, 3.26, 8.42], [10.03, 0.33, 9.03], [4.61, 6.11, 8.24]]}}, "density": {"method": "The volume that VASP's r²SCAN+rVV10 gave after the learned potential's quench.", "known_error": "It was 4% from the measured density (root mean square) in 45 oxide glasses and dense films.", "g_per_cm3": 6.08}, "thermal_conductivity": {"method": "Calculated by the harmonic theory of Allen and Feldman, in r²SCAN+rVV10 without spin, by our plane-wave PAW DFT code. That relaxed the cell's atoms again at its volume, to 0.003 eV/Å, and found its force constants by perturbation theory, at 500 eV and Γ. They were interpolated to 4×4×4 wavevectors, with the long-ranged forces of the Born charges. A mode's diffusivity sums its couplings to the others by the heat flux, and we gave that sum's delta function a Gaussian's standard deviation of 1 meV, which is four spacings of the lower half of the modes. The modes have Bose–Einstein statistics, and the structure is frozen at every temperature. Anharmonicity, the long free paths of sound waves, any electrons' heat and a film's interfaces are left out.", "known_error": "It usually reads low, and it failed its check on films. For about 55 bulk oxide glasses at room temperature, it gave a median 0.8 of the measured value, and 0.65 to 1.1 for eight in ten. About a quarter of those were measured as diffusivities, which we multiplied by our own heat capacities. For 19 oxide and nitride films the median was 0.8 too, but that range was 0.5 to 1.6, and it predicted the changes between one laboratory's films no better than assuming none. In–Zn and In–Ga–Zn oxides read 0.45 to 0.75, and no oxide of Hf or Zr could be checked. Other temperatures are nearly unchecked, and the cold values can be much lower still, as Si₃N₄'s was at 100 K.", "at_300_k_w_per_m_k": 0.82, "along_x_y_and_z_at_300_k_w_per_m_k": [0.84, 0.784, 0.836], "by_temperature_w_per_m_k": {"100 K": 0.454, "150 K": 0.6, "200 K": 0.701, "250 K": 0.771, "300 K": 0.82, "400 K": 0.88, "500 K": 0.913, "600 K": 0.932}}, "dielectric_response": {"method": "Perturbation theory in r²SCAN+rVV10 by our DFT code, on a shifted 2×2×2 mesh, with the ions' part from the harmonic modes at Γ. One soft mode can dominate that part in a cell.", "known_error": "These weren't themselves checked against measurements. In 356 oxide cells both constants were a median 2% above those of a method in VASP, whose static constant erred by about 25% against measured oxides. That one was 1.6 to 1.8 times too high for five of nine films with much La or Zr, and only 0.4 to 0.6 of the four highest measured constants, those of Nb₂O₅, SrTa₂O₆, LaLuO₃ and a bismuth borate.", "electronic_dielectric_constant": 4.17, "static_dielectric_constant": 14.9, "mean_born_charges_e": {"Ga": 3.01, "O": -2.05, "Sn": 4.01, "Zn": 2.18}}, "notes_on_the_results": {"remarks": ["One melt gave no relaxation. The relaxation stalled."]}, "run_times": ["r²SCAN+rVV10 relaxation, perturbation theory with a field and Allen–Feldman sums in our DFT code (103 atoms): 724 s on 16 vCPUs (AMD EPYC)."]}